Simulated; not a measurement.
{"formula": "Ba2Ni(BO3)2", "space_group": "C2/m", "property": "phonon spectrum", "method": {"name": "harmonic phonons by finite displacements in r²SCAN+U", "program": "The DFT code for the forces and phonopy 4.13 for the interpolation, with our own scripts for the force constants and sums", "known_error": "In our tests of r²SCAN on magnetic insulators, mostly with a U, the highest optical frequency at Γ, without any longitudinal shift, was typically 1% from the measured one and at worst 35% (17 crystals), and the entropy, which lacks the spins' part, up to 22% too low (4)."}, "notes": ["The force constants are from frozen waves at 8 distinct wavevectors, on a superlattice that is at least 10 Å across.", "Its magnetic state has less symmetry than its space group, as has any distortion that comes with it, which can split modes, and where it makes two kinds of one named point, the softer is listed.", "The LO–TO splitting is from Born charges and ε∞ found by perturbation theory with PBEsol+U, on the crystal as relaxed in PBEsol+U, with a U of 6.2 eV on Ni, so the longitudinal modes and the highest frequency are less sure than the rest.", "The optical frequencies at Γ are without the shift of the longitudinal modes.", "The sums over the modes are given whether or not the crystal survives to each temperature, and leave out anharmonicity, thermal expansion and the spins' part.", "An instability between the calculated wavevectors could be missed, as could a weak one to a uniform strain.", "The Debye temperature is that of a Debye spectrum with the same mean frequency, and can lie far from the usual one, which rests on the sound waves.", "Wavevectors q are in the reciprocal axes of the conventional cell.", "The remaining notes are on the crystal's structure and ground state.", "In our tests on oxides of divalent Mn or Ni, the gap in r²SCAN with a U was mostly too narrow, by up to 1.8 eV.", "r²SCAN+U can choose the wrong magnetic order, or give one to a crystal that really has none."], "caution": "Some of these results are doubtful; see the notes after them.", "structure": {"cell": {"a": 9.321, "b": 5.301, "c": 6.242, "beta": 117.97}, "sites": [["Ba", "4i", 0.218, 0, 0.6741], ["Ni", "2a", 0, 0, 0], ["B", "4i", 0.4189, 0, 0.2271], ["O", "4i", 0.2631, 0, 0.2012], ["O", "8j", -0.002, 0.2741, 0.2409]], "relaxed_in": "r²SCAN+U (U = 2.4 eV on Ni)", "starting_structure": "a calculated one from the Open Quantum Materials Database"}, "values": {"has_imaginary_modes": false, "highest_frequency_cm-1": 1314, "optical_frequencies_at_gamma_cm-1": [63, 80, 101, 125, 160, 161, 172, 175, 212, 222, 241, 243, 252, 256, 260, 279, 307, 311, 567, 567, 573, 580, 746, 781, 917, 930, 1173, 1190, 1197, 1206], "highest_longitudinal_frequency_at_gamma_cm-1": 1314, "frequencies_at_zone_boundary_cm-1": {"q = (0, 0, 1/2)": [43, 48, 62, 73, 95, 106, 149, 166, 172, 176, 181, 207, 228, 241, 248, 254, 264, 284, 285, 309, 336, 560, 573, 573, 579, 762, 783, 923, 929, 1183, 1183, 1194, 1201], "q = (1/2, 1/2, 0)": [54, 72, 82, 107, 117, 126, 142, 161, 167, 187, 202, 218, 243, 245, 247, 269, 279, 296, 300, 318, 354, 570, 574, 596, 599, 747, 780, 905, 916, 1184, 1184, 1196, 1310], "q = (1, 0, 1/2)": [63, 74, 82, 112, 115, 126, 150, 171, 172, 187, 194, 215, 228, 260, 273, 281, 281, 290, 297, 320, 336, 564, 570, 601, 609, 752, 777, 907, 917, 1176, 1179, 1202, 1307], "q = (1/2, 1/2, 1/2)": [71, 72, 88, 110, 118, 145, 153, 160, 161, 207, 216, 217, 226, 238, 245, 271, 282, 289, 302, 324, 355, 564, 579, 595, 596, 756, 777, 908, 912, 1173, 1202, 1221, 1259], "q = (1, 0, 0)": [74, 77, 88, 113, 113, 136, 154, 164, 172, 181, 200, 215, 224, 236, 238, 281, 285, 288, 309, 322, 349, 558, 576, 602, 603, 750, 780, 910, 914, 1165, 1190, 1240, 1268]}, "dispersion_cm-1": {"(ζ, 0, 0)": {"ζ = 0": [0, 0, 0, 63, 80, 101, 128, 161, 161, 171, 175, 222, 228, 241, 252, 256, 260, 275, 307, 311, 351, 567, 567, 573, 585, 749, 781, 917, 930, 1173, 1190, 1197, 1303], "ζ = 1/2*": [46, 57, 86, 97, 98, 115, 138, 162, 163, 170, 182, 218, 224, 246, 259, 269, 279, 281, 305, 314, 342, 560, 574, 590, 593, 750, 781, 913, 923, 1169, 1193, 1208, 1292], "ζ = 1": [74, 77, 88, 113, 113, 136, 154, 164, 172, 181, 200, 215, 224, 236, 238, 281, 285, 288, 309, 322, 349, 558, 576, 602, 603, 750, 780, 910, 914, 1165, 1190, 1240, 1268]}, "(0, ζ, 0)": {"ζ = 0": [0, 0, 0, 63, 80, 101, 125, 160, 169, 171, 175, 212, 222, 243, 252, 256, 257, 279, 283, 311, 384, 567, 570, 573, 580, 746, 781, 917, 930, 1173, 1190, 1206, 1307], "ζ = 1/2*": [54, 79, 90, 98, 114, 134, 140, 166, 177, 188, 205, 210, 231, 241, 260, 271, 276, 294, 300, 318, 353, 575, 585, 588, 590, 748, 780, 904, 917, 1183, 1191, 1209, 1295], "ζ = 1": [74, 77, 88, 113, 113, 136, 154, 164, 172, 181, 200, 215, 224, 236, 238, 281, 285, 288, 309, 322, 349, 558, 576, 602, 603, 750, 780, 910, 914, 1165, 1190, 1240, 1268]}, "(0, 0, ζ)": {"ζ = 0": [0, 0, 0, 63, 80, 101, 160, 161, 171, 174, 175, 213, 222, 241, 252, 256, 258, 260, 307, 311, 335, 567, 567, 573, 580, 767, 781, 918, 930, 1173, 1190, 1197, 1208], "ζ = 1/4*": [24, 30, 56, 74, 80, 100, 161, 163, 167, 177, 178, 210, 224, 241, 249, 256, 262, 267, 301, 310, 335, 562, 571, 573, 579, 764, 782, 920, 930, 1175, 1192, 1193, 1205], "ζ = 1/2": [43, 48, 62, 73, 95, 106, 149, 166, 172, 176, 181, 207, 228, 241, 248, 254, 264, 284, 285, 309, 336, 560, 573, 573, 579, 762, 783, 923, 929, 1183, 1183, 1194, 1201]}}, "density_of_states": {"bin_width_cm-1": 100, "percent_of_modes": [10, 21, 24, 8, 0, 12, 0, 6, 0, 6, 0, 6, 5, 1]}, "mean_frequency_cm-1": 445, "mean_frequency_by_element_cm-1": {"Ba": 112, "Ni": 195, "B": 880, "O": 453}, "debye_temperature_of_the_mean_frequency_K": 854, "widest_gap_cm-1": 235, "branch_groups": [{"branches": 21, "range_cm-1": [0, 384], "kinetic_energy_percent": {"O": 52, "Ba": 29, "Ni": 14}}, {"branches": 4, "range_cm-1": [558, 609], "kinetic_energy_percent": {"O": 92}}, {"branches": 1, "range_cm-1": [746, 767], "kinetic_energy_percent": {"B": 80, "O": 19}}, {"branches": 1, "range_cm-1": [777, 783], "kinetic_energy_percent": {"B": 80, "O": 20}}, {"branches": 2, "range_cm-1": [904, 930], "kinetic_energy_percent": {"O": 99}}, {"branches": 4, "range_cm-1": [1165, 1314], "kinetic_energy_percent": {"B": 74, "O": 26}}], "zero_point_energy_meV_per_atom": 82.8, "vibrational_free_energy_meV_per_atom": {"50 K": 82, "100 K": 81, "200 K": 70, "298 K": 53, "600 K": -34, "1000 K": -201}, "vibrational_entropy_J_per_K_mol_atoms": {"50 K": 1.8, "100 K": 5.9, "200 K": 13.9, "298 K": 20.3, "600 K": 34.1, "1000 K": 45.8}, "isochoric_heat_capacity_J_per_K_mol_atoms": {"50 K": 3.6, "100 K": 8.7, "200 K": 14.4, "298 K": 17.4, "600 K": 21.8, "1000 K": 23.6}, "isochoric_specific_heat_at_298_K_J_per_g_K": 0.424, "mean_on_site_force_constant_N_per_m": {"Ba": 126, "Ni": 152, "B": 582, "O": 280}, "rms_displacement_along_one_axis_at_298_K_Å": null, "rms_displacement_along_one_axis_at_0_K_Å": {"Ba": 0.037, "Ni": 0.042, "B": 0.053, "O": 0.06}, "rms_displacement_by_axis_at_298_K_Å": null}, "ground_state": {"method": "r²SCAN+U", "program": "dft", "energy_above_hull_meV_per_atom": 5, "magnetic_order": "antiferromagnetic"}, "notes_on_the_results": {"notes": ["The zone's boundary is listed only where a wave doubles the cell. The softest mode there has 70% of its kinetic energy on Ba and 25% on O, and moves the atoms mostly along b.", "In the interpolation, a few waves near zero frequency give 21% of the atoms' mass-weighted mean square displacement when warm. So the displacements at 298 K are unsettled and may be far off, and those at 0 K and the sums at 50 to 200 K are less sure than the rest.", "The forces are those of its calculated antiferromagnetic order at 0 K.", "The dispersion's lines are in the reciprocal axes of the conventional cell, and run from Γ up to the wave that doubles the primitive cell. A point with * is interpolated, which is least sure for the lowest branches, and can make a real mode imaginary. At ζ = 0 the longitudinal modes have their shift for that direction. The moments make some equivalent directions unlike. Each line is only one of those, and its indices don't say which. Here the interpolation may well make the lowest modes too soft."]}, "run_times": {"this_property": ["r²SCAN+U single point, 163 runs (spin-polarised): from 7 s (22 atoms, 48 k-points) to 43 s (44 atoms, 24 k-points) on 16 vCPUs (AMD EPYC), summing to 62 min.", "PBEsol+U single point (22 atoms, 36 k-points, spin-polarised): 14 s on 4 vCPUs (AMD EPYC).", "PBEsol+U single point (22 atoms, 144 k-points, spin-polarised): 12 s on 16 vCPUs (AMD EPYC).", "PBEsol+U relaxation (22 atoms, 36 k-points, spin-polarised, 7 steps): 16 s on 16 vCPUs (AMD EPYC).", "PBEsol+U single point with band energies, 2 runs (22 atoms, 144 k-points, spin-polarised): 24 s (bands at 29 k-points) and 28 s (bands at 147 k-points) on 16 vCPUs (AMD EPYC).", "PBEsol+U DFPT permittivity and Born charges with their ground state (22 atoms, 36 k-points, further k-points of its own for the field's response, spin-polarised): 57 s on 16 vCPUs (AMD EPYC).", "phonopy, phonon spectrum and thermal properties from given force constants (11 atoms): 7 s on 4 vCPUs (AMD EPYC).", "phonopy, phonon density of states from given force constants (11 atoms): 4 s on 4 vCPUs (AMD EPYC).", "phonopy, phonon dispersion from given force constants (11 atoms): 2 s on 4 vCPUs (AMD EPYC).", "Together these used 17 vCPU-hours."]}}